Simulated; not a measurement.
{"formula": "CuAu3Al", "space_group": "C2/m", "property": "Mössbauer parameters", "of": {"nucleus": "197Au"}, "method": {"name": "r²SCAN", "program": "dft", "known_error": "Those of linear gold(I) were 11 to 38% too small, and those of square-planar gold(III) up to 1.9 mm/s off, most of all where the measured one is near zero."}, "notes": ["Spin–orbit coupling is left out, which can move the gradients at and beside Au. In our tests it moved some heavy elements' by next to nothing, and Bi's in Bi₂Se₃ by over half.", "The line was fitted to shifts from −1.47 to +2.45 mm/s, so one outside that range may be further off."], "caution": "Some of these results are doubtful; see the notes after them.", "structure": {"cell": {"a": 13.937, "b": 4.246, "c": 5.485, "beta": 98.03}, "sites": [["Cu", "4i", 0.2113, 0, 0.1703], ["Au", "4i", 0.0288, 0, 0.2593], ["Au", "4i", 0.1807, 0, 0.6773], ["Au", "4i", 0.3962, 0, 0.0591], ["Al", "4i", 0.3633, 0, 0.5804]], "relaxed_in": "r²SCAN", "starting_structure": "a calculated one from the Alexandria database"}, "values": {"sites": {"Au1": {"isomer_shift_mm_per_s": null, "quadrupole_splitting_mm_per_s": 0.87, "Vzz_1e21_V_per_m2": 8.08, "asymmetry": 0.36, "Vzz_axis": "along b"}, "Au2": {"isomer_shift_mm_per_s": null, "quadrupole_splitting_mm_per_s": 0.6, "Vzz_1e21_V_per_m2": 5.4, "asymmetry": 0.54, "Vzz_axis": "at 82° to its shortest bond (to Al)"}, "Au3": {"isomer_shift_mm_per_s": null, "quadrupole_splitting_mm_per_s": 1.1, "Vzz_1e21_V_per_m2": 10.3, "asymmetry": 0.06, "Vzz_axis": "at 27° to its shortest bond (to Al)"}}}, "ground_state": {"method": "r²SCAN", "program": "dft", "energy_above_hull_meV_per_atom": 37, "magnetic_order": "none"}, "notes_on_the_results": {"notes": ["The parameters are for atoms at rest. Velocities are for the γ ray of 77.3 keV. The splitting has the sign of eQVzz, for the ground level's tabulated quadrupole moment Q of +547 mb (Stone, IAEA, INDC(NDS)-0833, 2021). A site's number counts its element's sites in the structure's order.", "At Au1 the isomer shift comes out as +0.94 mm/s.", "At Au2 the isomer shift comes out as +2.68 mm/s.", "At Au2, a coarser mesh of k-points changes the quadrupole splitting by 0.06 mm/s.", "At Au3 the isomer shift comes out as +0.88 mm/s.", "By Löwdin's projections in the DFT code, Au1's d orbitals hold 9.71 electrons, and dxy + dx²−y² − (dxz + dyz)/2 − dz² is +0.03, with z along the axis of Vzz; Au2's d orbitals hold 9.67 electrons, and dxy + dx²−y² − (dxz + dyz)/2 − dz² is −0.02, with z along the axis of Vzz; Au3's d orbitals hold 9.72 electrons, and dxy + dx²−y² − (dxz + dyz)/2 − dz² is +0.02, with z along the axis of Vzz. These counts move charge from anions to cations, so they compare only between sites with like neighbours, and to about 0.03 electron. A positive imbalance makes Vzz more positive, but uneven p orbitals, which aren't counted, often outweigh it.", "The isomer shift is against a source in Pt, from the density at the nucleus by a straight line that is fitted to the measured shifts of 12 sites. It misses those by nearly a fifth of their range, so the shift isn't given as a value.", "The remaining notes are on the crystal's structure and ground state.", "The crystal's relaxation began in space group P-1 with 10 atoms in the primitive cell, and ended within 0.03 Å of the higher symmetry of space group C2/m.", "Another structure of this formula, one from Alexandria in space group Cmcm, lies 37 meV per atom below the crystal."]}, "run_times": {"this_property": ["r²SCAN single point with electric field gradients (10 atoms, 2,560 k-points): 3.0 min on 16 vCPUs (Intel Xeon).", "r²SCAN single point with electric field gradients on a coarser k-mesh as a check (10 atoms, 1,248 k-points): 71 s on 16 vCPUs (Intel Xeon).", "r²SCAN single point (10 atoms, 600 k-points): 19 s on 16 vCPUs (AMD EPYC).", "Together these used 72 vCPU-minutes."]}}